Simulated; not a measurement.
{"formula": "Ba5Ge4", "space_group": "C2/m", "property": "relaxed structure and formation energy", "method": {"name": "r²SCAN", "program": "dft", "known_error": "On alloys and other crystals with few anions or none in our tests, it missed measured formation enthalpies by 0.05 eV per atom and volumes by 1.5% on average. Its competing phases and elements may have used any of our builds. Put on one zero, their energies agreed within 0.13 meV per atom in nine of ten, but about one magnetic run in fifty ended in another state."}, "notes": ["A learned potential took the relaxation's first steps, and DFT finished it. No distortion of lower symmetry was looked for, except any that an order of spins or orbitals brings, so the crystal may be unstable against one.", "The hull is built from a list of measured and predicted phases of these elements, in the same method. Most of those were relaxed by a learned potential and then loosely by DFT, which in a few left the potential's cell as it was.", "The states at the Fermi level are averaged over about 0.1 eV.", "A label such as Ba1 counts that element's sites, in the structure's order.", "The formation energy is relative to bcc Ba and diamond Ge.", "Our list of phases has no other structure of this formula, so none was compared."], "values": {"formation_energy_eV_per_atom": -0.659, "energy_above_hull_meV_per_atom": 34, "cohesive_energy_eV_per_atom": 3.51, "band_gap_eV": 0.0, "states_at_fermi_level_per_eV_per_atom": 0.19, "unenhanced_sommerfeld_coefficient_mJ_per_K2_per_mol_of_atoms": 0.45, "density_g_per_cm3": 5.17, "volume_Å3_per_atom": 34.85, "magnetic_order": "none", "dimensions_of_bonding": 3, "is_polar": false, "nearest_neighbours_Å": {"Ge–Ge": 2.63, "Ba–Ge": 3.42}, "neighbours": {"Ba1": "4 Ge at 3.45 Å and 8 Ba (4 at 3.90, 2 at 4.09 and 2 at 4.15 Å)", "Ba2": "7 Ge at 3.48 to 3.59 Å and 8 Ba at 3.87 to 4.44 Å", "Ba3": "6 Ge at 3.42 to 3.80 Å and 7 Ba at 3.87 to 4.44 Å", "Ge1": "2 Ge at 2.63 and 2.69 Å (113° apart) and 7 Ba at 3.44 to 3.59 Å", "Ge2": "1 Ge at 2.63 Å and 8 Ba at 3.42 to 3.80 Å"}, "lowest_mixture_of_other_formulas": [{"formula": "BaGe", "space_group": "Cmcm", "share_of_atoms": 0.667, "formation_energy_eV_per_atom": -0.719, "structure_is_from": "the Materials Project"}, {"formula": "Ba2Ge", "space_group": "Pnma", "share_of_atoms": 0.333, "formation_energy_eV_per_atom": -0.64, "structure_is_from": "the Materials Project"}], "energy_above_that_mixture_meV_per_atom": 34}, "structure": {"cell": {"a": 11.914, "b": 5.124, "c": 11.156, "beta": 112.91}, "sites": [["Ba", "2a", 0, 0, 0], ["Ba", "4i", 0.102, 0, 0.4004], ["Ba", "4i", 0.2416, 0, 0.8211], ["Ge", "4i", 0.3993, 0, 0.3894], ["Ge", "4i", 0.4491, 0, 0.1796]], "relaxed_in": "r²SCAN", "before_relaxation": {"source": "a calculated one from the Alexandria database", "space_group": "C2/m", "cell": {"a": 12.168, "b": 5.119, "c": 11.202, "beta": 112.65}, "sites": [["Ba", "2a", 0, 0, 0], ["Ba", "4i", 0.1035, 0, 0.3993], ["Ba", "4i", 0.2406, 0, 0.8209], ["Ge", "4i", 0.4007, 0, 0.3904], ["Ge", "4i", 0.451, 0, 0.18]]}}, "notes_on_the_results": {"notes": ["The relaxed crystal is itself among the listed phases, one from Alexandria.", "No moments survive from a start with parallel spins.", "It has no gap, as the valence and conduction bands overlap, by at least 0.28 eV."]}, "run_times": {"relaxation_and_ground_state": ["The learned potential PET-MAD, first guess at the structure, which DFT may not use (9 atoms): 14 s on 4 vCPUs (AMD EPYC).", "r²SCAN single point, 2 runs (9 atoms): 14 s (120 k-points, light settings) and 17 s (30 k-points, spin-polarised) on 4 vCPUs (AMD EPYC).", "r²SCAN single point, 2 runs (9 atoms): 10 s (120 k-points, spin-polarised, light settings) and 13 s (288 k-points) on 16 vCPUs (AMD EPYC).", "r²SCAN relaxation (9 atoms, 120 k-points, 5 steps): 11 s on 16 vCPUs (AMD EPYC).", "r²SCAN single point with band energies, 3 runs (9 atoms, 144 k-points): from 7 s (bands at 30 k-points) to 22 s (bands at 225 k-points) on 16 vCPUs, summing to 40 s.", "Together these used 23 vCPU-minutes."]}}